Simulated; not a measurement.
{"formula": "Li5MnI8", "space_group": "Cmmm", "property": "plasma frequency and Fermi velocity", "method": {"name": "r²SCAN+U+rVV10 (U = 1.7 eV on Mn)", "program": "The DFT code and BoltzTraP2 26.3.1", "known_error": "In our tests on 28 metals, its plasma frequencies missed the measured ones by 13% in the median and were mostly too high, most of all in the magnets Fe and FeSn, at 1.7 and 2.6 times the measured."}, "notes": ["BoltzTraP2 interpolated the bands from 236 irreducible k-points. The sums over the Fermi surface are at 300 K, without spin–orbit coupling. The plasma frequency is Drude's, unscreened. All electrons are taken to have one mean free path λ, which isn't calculated. Correlations that make electrons heavier are left out.", "These figures depend on the U, and this method can leave a real Mott insulator metallic.", "These are the figures of the magnetic order that is given, and can change much with that order.", "The remaining notes are on the crystal's structure and ground state.", "r²SCAN+U+rVV10 can choose the wrong magnetic order, or give one to a crystal that really has none."], "caution": "Some of these results are doubtful; see the notes after them.", "values": {"plasma_frequency_eV": 0.4, "rms_fermi_velocity_1e5_m_per_s": 0.88, "resistivity_times_mean_free_path_1e-16_ohm_m2": 303, "lowest_plasma_frequency_eV": 0.37, "highest_plasma_frequency_eV": 0.43, "resistivity_times_mean_free_path_along_best_axis_1e-16_ohm_m2": 283, "resistivity_times_mean_free_path_along_worst_axis_1e-16_ohm_m2": 331, "spin_polarisation_of_current_percent": 100}, "structure": {"cell": {"a": 8.3, "b": 11.992, "c": 8.26}, "sites": [["Li", "2a", 0, 0, 0], ["Li", "8m", 0.25, 0.25, 0.2451], ["Mn", "2d", 0, 0, 0.5], ["I", "4i", 0, 0.2578, 0], ["I", "4j", 0, 0.2461, 0.5], ["I", "8o", 0.2384, 0, 0.2607]], "relaxed_in": "r²SCAN+U+rVV10 (U = 1.7 eV on Mn)", "starting_structure": "a calculated one, made by putting other elements into a structure from the Materials Project or the Crystallography Open Database and relaxing it with the learned potential PET-OMat"}, "ground_state": {"method": "r²SCAN+U+rVV10", "program": "dft", "energy_above_hull_meV_per_atom": 36, "magnetic_order": "ferromagnetic", "kind_of_order_is_decided_in_this_method": false}, "notes_on_the_results": {"notes": ["The plasma frequency is 0.43 eV along a, 0.39 along c and 0.37 along b, with a root mean square of 0.40.", "The resistivity times λ is 283 × 10⁻¹⁶ Ω m² along a, 298 along c and 331 along b, with a harmonic mean of 303.", "The mean plasma frequency is 0.40 eV for the majority spin and 0.01 eV for the minority spin, which add in squares. In these sums the two spins have 0.23 and 0.00 states per eV and atom. With one relaxation time, the current's spin polarisation is 100%, in favour of the majority spin.", "In this method it has few carriers, whose number rests on a slight overlap of the bands, so these figures are only rough.", "The remaining notes are on the crystal's structure and ground state.", "The magnetic order is undecided, since the lowest states are too close to rank with confidence.", "The crystal comes out as a metal with its U, which suits insulators: a U favours moments, and an order of charges or orbitals that would open a gap can be missed.", "Spin–orbit coupling takes the ground state's density of states at the Fermi level from 0.28 to 0.38 per eV per atom."]}, "run_times": {"this_property": ["r²SCAN+U+rVV10 single point with band energies, 5 runs (14 atoms, 240 k-points, spin-polarised): from 47 s (bands at 42 k-points) to 2.5 min (bands at 320 k-points) on 16 vCPUs (Intel Xeon), summing to 7.0 min.", "BoltzTraP2, band interpolation and Boltzmann transport, 3 runs (14 atoms, 14 bands): from 3 s (42 irreducible k-points) to 3 s (236 irreducible k-points) on 4 vCPUs (AMD EPYC), summing to 9 s.", "Together these used 1.9 vCPU-hours."]}}